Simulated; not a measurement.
{"material": "Cmcm Hf₃AlN(001) on P6₃/mmc Ti₃Al(0001)", "family": "joints between two conductors", "design": {"substrate": "Ti3Al", "film": "Hf3AlN", "fit": 1}, "method": "One abrupt interface between two stoichiometric slabs in vacuum, at 0 K, with the film strained to the substrate. Indices are on the axes of each space group's standard setting. Each crystal was relaxed beforehand in r²SCAN+rVV10 in VASP. The learned potential PET-MAD ranked its faces and endings, and with D3 chose the arrangement, and but for magnetic metals and some other magnets set the film's thinning and inner displacements and each slab's far face, which DFT holds as they are. r²SCAN+rVV10 in our DFT code (PAW, 480 eV, dipole correction) relaxed up to 6 Å on each side of the interface, and the same atoms of each slab alone, for up to three pairs of endings. The values are those of the pair with the highest work of separation less the cost of its two cuts, which is the potential's less what the bare slabs gain in DFT.", "check_against_measurements": {"summary": "The works were compared with published values for 30 pairs. The 6 pairs of solid elements, whose values rest on estimated surface energies, were 0.27 J/m² off (root mean square), but the 24 of a metal on a carbide, nitride or boride, mostly measured as liquid drops and then raised by 28% (the median by which the solid metals' calculated surface energies exceed their liquids' measured surface tensions), were 1.3 J/m² too high on average, and their differences hardly beat predicting none (1.15 against 1.26 J/m²). The work functions of 41 faces, nearly all of elements, were 0.31 eV off, and 0.11 eV too low on average. Works between other compounds, and the distance, are unchecked. About a fifth of the library was added after this comparison: most of its magnets, ordered alloys and semimetals, every crystal of over 24 atoms, and those with Pr, Nd or a noble gas.", "properties": {"work of separation": {"bar": "missed, with an error in a change of 1.18 J/m², against a bar of 0.45 and 1.44 for predicting no change", "least_change_taken_as_resolved": "1.45 J/m²"}, "contact potential": {"bar": "missed, with an error in a change of 0.41 eV, against a bar of 0.30 and 0.82 for predicting no change", "least_change_taken_as_resolved": "0.45 eV"}}}, "warnings": ["Nothing tests how far the two crystals would react in time, or whether this interface could be grown. Other faces, endings or oxygen contents can give very different values."], "substrate": {"formula": "Ti3Al", "space_group": "P6_3/mmc", "lattice_lengths_A": [5.74, 5.74, 4.624], "face": "(0001)", "cells_in_the_ending": 1, "outer_planes_before_relaxing": "Ti₃Al, Ti₃Al at 2.3 Å", "on_the_relaxed_bare_face": "each element's outermost atom lies at a depth of 0.0 Å for Al and 0.1 Å for Ti", "bare_work_function_eV": 4.35}, "film": {"formula": "Hf3AlN", "space_group": "Cmcm", "lattice_lengths_A": [3.295, 11.325, 8.834], "face": "(001)", "cells_in_the_ending": 1, "outer_planes_before_relaxing": "HfAl, Hf at 1.8 Å, N at 2.2 Å, Hf at 2.6 Å", "on_the_relaxed_bare_face": "each element's outermost atom lies at a depth of 0.0 Å for Al, 0.2 Å for Hf and 2.3 Å for N", "note": "The lattice lengths are the unstrained crystal's, and the bare levels the strained film's.", "bare_work_function_eV": 3.99}, "fit": "6 cells of Hf₃AlN(001) on 4 of Ti₃Al(0001), with [100] along [1-100], in 114.2 Å² and 170 atoms; the film is strained by +1.4% and +0.6% in the plane and −0.4% along its normal", "values": {"work_of_separation_J_per_m2": 3.5, "shortest_distance_across_A": 2.58, "contact_potential_eV": -0.35}, "standard_errors": {"contact_potential_eV": 0.14, "shortest_distance_across_A": 0.21}, "definitions": {"work_of_separation_J_per_m2": "The energy to part the interface into two relaxed slabs, with the film still strained.", "shortest_distance_across_A": "The shortest distance between an atom of the substrate and one of the film.", "contact_potential_eV": "The film's work function less the substrate's, on the bare faces that join.", "standard_errors": "Rough allowances for tied endings, a field in a slab, charge in r²SCAN's bands or a semimetal's gap on the k-mesh. They aren't statistical, and leave out the method's own error."}, "search": ["the learned potential PET-MAD, with D3's dispersion, relaxed 32 placings of 2 pairs of endings, and has a work of separation of 3.61 J/m² for this one", "Ti₃Al ends, before relaxing and in one cell of its face, in Ti₃Al, Ti₃Al at 2.3 Å", "Hf₃AlN ends, before relaxing and in one cell of its face, in HfAl, Hf at 1.8 Å, N at 2.2 Å, Hf at 2.6 Å"], "other_endings": ["in the same DFT with Hf₃AlN ending in Hf, N at 0.4 Å, Hf at 0.7 Å, HfAl at 2.6 Å, which ranks 0.01 J/m² behind: contact potential −0.64 eV and work of separation 3.50 J/m², with a bare work function of 3.71 eV for Hf₃AlN and N–Ti nearest across (its joined cell's furthest atom, of Ti, moved 0.70 Å)", "another pair of endings ties with the first, in this ranking or in the potential's alone, so its values could have come first"], "bonding": "shortest distance across 2.58 Å (Al–Al, the film's atom first); contacts within 1.17 times their covalent radii and 0.7 Å of both atoms' shortest: Al–Al 1.8 per nm² at 2.58–2.64 Å, Al–Ti 13.1 per nm² at 2.61–3.15 Å, Hf–Al 2.6 per nm² at 2.75–3.36 Å, Hf–Ti 13.1 per nm² at 2.78–3.28 Å", "structure": {"cell_A": [[0.0, 9.943, 0.0], [-11.481, 0.0, 0.0], [0.0, 0.0, 36.0]], "symbols": "Ti Ti Ti Al Ti Ti Ti Al Ti Ti Ti Al Ti Ti Ti Al Ti Ti Ti Al Ti Ti Ti Al Ti Ti Ti Al Ti Ti Ti Al Ti Ti Ti Al Ti Ti Ti Al Ti Ti Ti Al Ti Ti Ti Al Ti Ti Ti Al Ti Ti Ti Al Ti Ti Ti Al Ti Ti Ti Al Ti Ti Ti Al Ti Ti Ti Al Ti Ti Ti Al Ti Ti Ti Al Hf N Hf Hf Al Hf N Hf Hf Al Hf N Hf Hf Al Hf N Hf Hf Al Hf N Hf Hf Al Hf N Hf Hf Al Hf N Hf Hf Al Hf N Hf Hf Al Hf N Hf Hf Al Hf N Hf Hf Al Hf N Hf Hf Al Hf N Hf Hf Al Hf N Hf Hf Al Hf N Hf Hf Al Hf N Hf Hf Al Hf N Hf Hf Al Hf N Hf Hf Al Hf N Hf Hf Al", "substrate_atoms": 80, "positions_from_the_learned_potential_A": [[-4.22, 0.87, 6.63], [-2.87, 3.21, 6.62], [-1.53, 0.88, 6.62], [-5.74, 3.31, 6.52], [-4.32, 4.13, 8.85], [-5.74, 1.68, 8.85], [-7.15, 4.13, 8.85], [-2.87, 1.66, 8.91], [-4.28, 0.85, 11.19], [-2.87, 3.28, 11.19], [-1.46, 0.85, 11.19], [-5.74, 3.31, 11.19], [-4.32, 4.14, 13.57], [-5.75, 1.67, 13.5], [-7.15, 4.1, 13.48], [-2.86, 1.67, 13.49], [-4.33, 0.83, 15.73], [-2.89, 3.18, 15.84], [-1.32, 0.87, 15.77], [-5.77, 3.25, 15.74], [-7.09, 5.85, 6.63], [-5.74, 8.18, 6.62], [-4.4, 5.85, 6.62], [-8.61, 8.28, 6.52], [-7.2, 9.1, 8.85], [-8.61, 6.66, 8.85], [-10.02, 9.1, 8.85], [-5.74, 6.63, 8.91], [-7.15, 5.82, 11.19], [-5.74, 8.25, 11.19], [-4.34, 5.82, 11.19], [-8.61, 8.29, 11.19], [-7.21, 9.1, 13.5], [-8.6, 6.65, 13.53], [-10.01, 9.1, 13.61], [-5.71, 6.62, 13.47], [-7.01, 5.82, 15.75], [-5.7, 8.38, 15.56], [-4.39, 5.87, 16.15], [-8.53, 8.19, 15.87], [-9.96, 0.87, 6.63], [-8.61, 3.21, 6.62], [-7.27, 0.88, 6.62], [-0.0, 3.31, 6.52], [-10.07, 4.13, 8.85], [-11.48, 1.68, 8.85], [-1.41, 4.13, 8.85], [-8.61, 1.66, 8.91], [-10.02, 0.85, 11.19], [-8.61, 3.28, 11.19], [-7.21, 0.85, 11.19], [-0.0, 3.31, 11.19], [-10.07, 4.16, 13.46], [-11.45, 1.68, 13.47], [-1.43, 4.12, 13.48], [-8.64, 1.67, 13.54], [-10.12, 0.87, 16.18], [-8.63, 3.49, 15.79], [-7.35, 0.83, 15.79], [-0.0, 3.37, 15.62], [-1.35, 5.85, 6.63], [-0.0, 8.18, 6.62], [-10.14, 5.85, 6.62], [-2.87, 8.28, 6.52], [-1.45, 9.1, 8.85], [-2.87, 6.66, 8.85], [-4.28, 9.1, 8.85], [-11.48, 6.63, 8.91], [-1.41, 5.82, 11.19], [-0.0, 8.25, 11.19], [-10.08, 5.82, 11.19], [-2.87, 8.29, 11.19], [-1.41, 9.09, 13.49], [-2.9, 6.67, 13.52], [-4.23, 9.13, 13.46], [-0.03, 6.63, 13.47], [-1.59, 5.72, 15.77], [-11.47, 8.09, 15.85], [-10.18, 5.79, 15.7], [-2.82, 8.38, 15.72], [-7.13, 9.33, 29.48], [-11.44, 6.02, 29.32], [-9.94, 7.68, 28.88], [-6.11, 7.68, 27.01], [-8.48, 9.33, 27.02], [-9.91, 7.68, 25.17], [-11.38, 6.02, 24.81], [-7.11, 9.33, 24.44], [-10.92, 9.32, 22.62], [-8.55, 7.69, 22.59], [-7.1, 9.34, 20.71], [-11.35, 6.02, 20.44], [-9.89, 7.69, 20.02], [-6.16, 7.64, 18.2], [-8.51, 9.53, 18.15], [-1.39, 1.05, 29.48], [-5.7, 7.68, 29.32], [-4.2, 9.33, 28.88], [-0.37, 9.33, 27.01], [-2.74, 1.05, 27.02], [-4.17, 9.33, 25.17], [-5.64, 7.67, 24.81], [-1.37, 1.05, 24.44], [-5.14, 1.04, 22.61], [-2.82, 9.31, 22.61], [-1.41, 1.06, 20.78], [-5.66, 7.69, 20.41], [-4.13, 9.31, 20.03], [-0.52, 9.42, 18.31], [-2.87, 1.2, 18.04], [-7.13, 2.71, 29.48], [-11.44, 9.34, 29.32], [-9.94, 1.05, 28.88], [-6.11, 1.05, 27.01], [-8.48, 2.7, 27.02], [-9.91, 1.05, 25.17], [-11.38, 9.33, 24.81], [-7.11, 2.7, 24.44], [-10.9, 2.71, 22.63], [-8.55, 1.03, 22.61], [-7.11, 2.69, 20.74], [-11.41, 9.32, 20.45], [-9.97, 1.02, 20.15], [-5.95, 1.11, 18.26], [-8.55, 2.41, 18.18], [-1.39, 4.36, 29.48], [-5.7, 1.05, 29.32], [-4.2, 2.7, 28.88], [-0.37, 2.71, 27.01], [-2.74, 4.36, 27.02], [-4.17, 2.7, 25.17], [-5.64, 1.04, 24.81], [-1.37, 4.36, 24.44], [-5.19, 4.37, 22.63], [-2.82, 2.73, 22.62], [-1.35, 4.37, 20.75], [-5.61, 1.04, 20.44], [-4.15, 2.75, 20.1], [-0.38, 2.69, 18.26], [-2.8, 4.51, 18.18], [-7.13, 6.02, 29.48], [-11.44, 2.71, 29.32], [-9.94, 4.36, 28.88], [-6.11, 4.36, 27.01], [-8.48, 6.02, 27.02], [-9.91, 4.36, 25.17], [-11.38, 2.7, 24.81], [-7.11, 6.02, 24.44], [-10.88, 6.02, 22.61], [-8.54, 4.35, 22.61], [-7.15, 6.02, 20.72], [-11.39, 2.7, 20.46], [-9.87, 4.32, 20.06], [-6.17, 4.36, 18.28], [-8.6, 5.93, 18.0], [-1.39, 7.68, 29.48], [-5.7, 4.36, 29.32], [-4.2, 6.02, 28.88], [-0.37, 6.02, 27.01], [-2.74, 7.68, 27.02], [-4.17, 6.02, 25.17], [-5.64, 4.36, 24.81], [-1.37, 7.67, 24.44], [-5.18, 7.68, 22.61], [-2.82, 6.02, 22.61], [-1.38, 7.66, 20.74], [-5.66, 4.37, 20.46], [-4.21, 6.02, 20.12], [-0.26, 5.98, 18.26], [-2.8, 7.4, 18.11]], "relaxed_positions_A": [[-4.22, 0.87, 6.63], [-2.87, 3.21, 6.62], [-1.53, 0.88, 6.62], [-5.74, 3.31, 6.52], [-4.32, 4.13, 8.85], [-5.74, 1.68, 8.85], [-7.15, 4.13, 8.85], [-2.87, 1.66, 8.91], [-4.28, 0.85, 11.19], [-2.87, 3.28, 11.19], [-1.46, 0.85, 11.19], [-5.74, 3.31, 11.19], [-4.32, 4.14, 13.55], [-5.74, 1.65, 13.5], [-7.17, 4.1, 13.48], [-2.86, 1.66, 13.49], [-4.33, 0.82, 15.78], [-2.87, 3.19, 15.85], [-1.35, 0.89, 15.78], [-5.77, 3.26, 15.73], [-7.09, 5.85, 6.63], [-5.74, 8.18, 6.62], [-4.4, 5.85, 6.62], [-8.61, 8.28, 6.52], [-7.2, 9.1, 8.85], [-8.61, 6.66, 8.85], [-10.02, 9.1, 8.85], [-5.74, 6.63, 8.91], [-7.15, 5.82, 11.19], [-5.74, 8.25, 11.19], [-4.34, 5.82, 11.19], [-8.61, 8.29, 11.19], [-7.22, 9.12, 13.51], [-8.6, 6.66, 13.55], [-10.02, 9.1, 13.62], [-5.71, 6.6, 13.47], [-7.01, 5.84, 15.75], [-5.7, 8.37, 15.56], [-4.38, 5.89, 16.13], [-8.53, 8.21, 15.88], [-9.96, 0.87, 6.63], [-8.61, 3.21, 6.62], [-7.27, 0.88, 6.62], [-0.0, 3.31, 6.52], [-10.07, 4.13, 8.85], [-11.48, 1.68, 8.85], [-1.41, 4.13, 8.85], [-8.61, 1.66, 8.91], [-10.02, 0.85, 11.19], [-8.61, 3.28, 11.19], [-7.21, 0.85, 11.19], [0.0, 3.31, 11.19], [-10.05, 4.16, 13.45], [-11.46, 1.66, 13.46], [-1.44, 4.11, 13.47], [-8.64, 1.67, 13.53], [-10.12, 0.87, 16.19], [-8.63, 3.49, 15.82], [-7.35, 0.86, 15.82], [0.0, 3.35, 15.61], [-1.35, 5.85, 6.63], [-0.0, 8.18, 6.62], [-10.14, 5.85, 6.62], [-2.87, 8.28, 6.52], [-1.45, 9.1, 8.85], [-2.87, 6.66, 8.85], [-4.28, 9.1, 8.85], [-11.48, 6.63, 8.91], [-1.41, 5.82, 11.19], [0.0, 8.25, 11.19], [-10.08, 5.82, 11.19], [-2.87, 8.29, 11.19], [-1.41, 9.08, 13.48], [-2.91, 6.67, 13.51], [-4.23, 9.15, 13.47], [-0.02, 6.62, 13.46], [-1.56, 5.72, 15.76], [-11.44, 8.08, 15.85], [-10.18, 5.77, 15.69], [-2.81, 8.36, 15.7], [-7.13, 9.35, 29.49], [-11.44, 6.04, 29.33], [-9.94, 7.69, 28.89], [-6.11, 7.69, 27.02], [-8.49, 9.35, 27.03], [-9.91, 7.69, 25.18], [-11.38, 6.03, 24.82], [-7.11, 9.35, 24.46], [-10.91, 9.34, 22.63], [-8.56, 7.7, 22.6], [-7.11, 9.34, 20.73], [-11.37, 6.03, 20.44], [-9.91, 7.71, 20.03], [-6.17, 7.68, 18.21], [-8.52, 9.53, 18.17], [-1.39, 1.06, 29.49], [-5.7, 7.69, 29.33], [-4.2, 9.35, 28.89], [-0.37, 9.35, 27.02], [-2.75, 1.06, 27.03], [-4.17, 9.35, 25.18], [-5.64, 7.69, 24.82], [-1.37, 1.06, 24.46], [-5.13, 1.06, 22.62], [-2.82, 9.33, 22.61], [-1.4, 1.07, 20.77], [-5.66, 7.7, 20.42], [-4.14, 9.33, 20.02], [-0.56, 9.44, 18.28], [-2.84, 1.26, 18.08], [-7.13, 2.72, 29.49], [-11.44, 9.35, 29.33], [-9.94, 1.06, 28.89], [-6.11, 1.06, 27.02], [-8.49, 2.72, 27.03], [-9.91, 1.06, 25.18], [-11.38, 9.34, 24.82], [-7.11, 2.72, 24.46], [-10.89, 2.72, 22.63], [-8.55, 1.04, 22.63], [-7.12, 2.71, 20.75], [-11.41, 9.33, 20.44], [-9.96, 1.03, 20.14], [-6.0, 1.09, 18.29], [-8.56, 2.4, 18.19], [-1.39, 4.38, 29.49], [-5.7, 1.06, 29.33], [-4.2, 2.72, 28.89], [-0.37, 2.72, 27.02], [-2.75, 4.38, 27.03], [-4.17, 2.72, 25.18], [-5.64, 1.06, 24.82], [-1.37, 4.37, 24.46], [-5.16, 4.38, 22.63], [-2.82, 2.73, 22.63], [-1.35, 4.38, 20.76], [-5.63, 1.06, 20.46], [-4.15, 2.76, 20.11], [-0.39, 2.72, 18.25], [-2.8, 4.51, 18.2], [-7.13, 6.04, 29.49], [-11.44, 2.72, 29.33], [-9.94, 4.38, 28.89], [-6.11, 4.38, 27.02], [-8.49, 6.03, 27.03], [-9.91, 4.38, 25.18], [-11.38, 2.72, 24.82], [-7.11, 6.03, 24.46], [-10.87, 6.04, 22.61], [-8.56, 4.38, 22.62], [-7.14, 6.04, 20.74], [-11.39, 2.72, 20.46], [-9.87, 4.34, 20.05], [-6.21, 4.36, 18.28], [-8.57, 6.0, 18.04], [-1.39, 7.69, 29.49], [-5.7, 4.38, 29.33], [-4.2, 6.03, 28.89], [-0.37, 6.03, 27.02], [-2.75, 7.69, 27.03], [-4.17, 6.03, 25.18], [-5.64, 4.37, 24.82], [-1.37, 7.69, 24.46], [-5.16, 7.69, 22.62], [-2.82, 6.03, 22.62], [-1.39, 7.68, 20.73], [-5.67, 4.38, 20.46], [-4.21, 6.03, 20.11], [-0.29, 5.97, 18.26], [-2.82, 7.41, 18.1]], "largest_force_eV_per_A": 0.017}, "run_times": ["structure search with the learned potential PET-MAD and D3 (170 atoms): 360 s on 16 vCPUs (AMD EPYC).", "r²SCAN+rVV10 relaxation of a slab in our DFT code, 5 runs (80 to 170 atoms): 109 to 774 s each on 16 vCPUs (Intel Xeon).", "r²SCAN+rVV10 single point of a slab in our DFT code, 2 runs (170 atoms): 343 to 415 s each on 60 vCPUs (AMD EPYC).", "r²SCAN+rVV10 single point of a slab in our DFT code, 3 runs (80 to 90 atoms): 103 to 330 s each on 16 vCPUs (Intel Xeon)."]}